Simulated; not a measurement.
{"formula": "CaMnF5", "space_group": "C2/c", "property": "effective masses", "method": {"name": "r²SCAN+U without spin–orbit coupling or phonons, as the bare bands' conductivity masses, averaged over each edge's carriers at 300 K", "program": "The DFT code and BoltzTraP2 26.3.1"}, "notes": ["A carrier's mass is the harmonic mean over directions.", "The distance to the next band is the least at one k-point, among the states within 0.1 eV of the edge.", "The moments are held in their order, which a real crystal may have lost at 300 K. Another order, even of nearly the same energy, can halve or double a heavy mass.", "Values are capped at 50 mₑ. A heavier mass is only rough, and the interpolation's noise can make it far too light.", "These masses can depend strongly on the U, and with the same U two codes differed by a quarter in one of our tests. Real carriers in such a crystal may hop as small polarons, which are left out.", "The remaining notes are on the crystal's structure and ground state.", "In our tests on five chlorides and bromides, the gap in r²SCAN with a U was up to 1.5 eV too narrow. We have tested no fluoride, whose gap may be several eV too narrow.", "r²SCAN+U can choose the wrong magnetic order, or give one to a crystal that really has none."], "caution": "Some of these results are doubtful; see the notes after them.", "structure": {"cell": {"a": 9.008, "b": 6.377, "c": 7.876, "beta": 116.19}, "sites": [["Ca", "4e", 0, 0.4552, 0.25], ["Mn", "4a", 0, 0, 0], ["F", "4e", 0, 0.0946, 0.25], ["F", "8f", 0.0103, 0.2971, 0.9681], ["F", "8f", 0.2253, 0.0161, 0.6167]], "relaxed_in": "r²SCAN+U (U = 1.7 eV on Mn)", "starting_structure": "a measured one from the Crystallography Open Database"}, "values": {"electron_mass_mₑ": 7.4, "electron_masses_by_direction_mₑ": {"along b": 2.7, "at 13° from [101]": 42, "at 4° from [10−1]": "over 50"}, "electron_density_of_states_mass_mₑ": 9.4, "effective_density_of_conduction_states_at_300_K_per_cm3": 7.2e+20, "distance_to_the_next_conduction_band_of_its_spin_eV": 0.0, "hole_mass_mₑ": 4.1, "hole_masses_by_direction_mₑ": {"along c": 1.9, "along b": 4.7, "normal to the bc plane": "over 50"}, "hole_density_of_states_mass_mₑ": 9.2, "effective_density_of_valence_states_at_300_K_per_cm3": 7e+20, "distance_to_the_next_valence_band_of_its_spin_eV": 0.0}, "ground_state": {"method": "r²SCAN+U", "program": "dft", "energy_above_hull_meV_per_atom": 0, "magnetic_order": "antiferromagnetic"}, "notes_on_the_results": {"notes": ["Electrons: 2.67 mₑ along b, 41.8 at 13° from [101] and 100 at 4° from [10−1], with a harmonic mean of 7.35. Their density-of-states mass, with all bands and valleys, is 9.38 mₑ. At the edge's own wavevector, the next band of its spin lies 0.05 eV higher. Among the states within 0.1 eV of the edge, that vertical distance falls to zero.", "Holes: 1.93 mₑ along c, 4.71 along b and 7400 normal to the bc plane, with a harmonic mean of 4.11. Their density-of-states mass, with all bands and valleys, is 9.21 mₑ. Two bands of one spin meet at the edge.", "The gap of these bands, 2.05 eV, is well under HSE06's, 3.86, but HSE06 can overstate the gaps of such compounds, so either may be the nearer.", "The magnetic cell is twice as large as the crystal's primitive cell. That folds the bands, so the next band can be the same one, brought from another wavevector.", "The remaining notes are on the crystal's structure and ground state.", "The crystal's relaxation began in space group P2/c with 28 atoms in the primitive cell, and ended within 0.03 Å of the higher symmetry of space group C2/c."], "on_the_method": {"known_error": "We have no test on magnets or on bands as narrow as its electrons' and holes', whose masses depend strongly on the functional and the U, and whose real carriers often hop as small polarons."}}, "run_times": {"this_property": ["r²SCAN+U single point with band energies, 4 runs (28 atoms, 100 k-points, spin-polarised): from 32 s (bands at 46 k-points) to 1.7 min (bands at 320 k-points) on 16 vCPUs (AMD EPYC), summing to 4.7 min.", "BoltzTraP2, band interpolation and Boltzmann transport (28 atoms, 8 bands, 297 irreducible k-points): 5 s on 4 vCPUs (AMD EPYC).", "Together these used 75 vCPU-minutes."]}}